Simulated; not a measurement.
{"formula": "Sc3Zr2", "space_group": "C2/m", "property": "electric field gradients and quadrupole couplings", "method": {"name": "r²SCAN", "program": "dft", "known_error": "In our tests on 74 crystals, none a known magnet or with a U, 83 quadrupole couplings lay typically 10% from the measured ones, but small ones can be far off, and in four salts with nearly degenerate d orbitals Fe's Mössbauer splittings were mostly 1.6 to 3 times too large."}, "notes": ["The gradients are for atoms at rest. Vzz is the tensor's principal value of largest size. A coupling is the size of eQVzz/h, for the isotope's tabulated quadrupole moment Q (Stone, IAEA, INDC(NDS)-0833, 2021). A site's number counts its element's sites in the structure's order.", "The gradients are those of the magnetic state, whose order, uneven filling of the orbitals or slight distortion can give a site a gradient or an asymmetry that the structure's symmetry forbids. Where it makes a site's atoms differ, the largest is given. An NQR line leaves out the hyperfine field of that order, which would split it.", "The remaining notes are on the crystal's structure and ground state.", "r²SCAN can give a metal moments that are too large, or that the real one lacks, and can choose the wrong order."], "caution": "Some of these results are doubtful; see the notes after them.", "structure": {"cell": {"a": 15.475, "b": 3.204, "c": 10.317, "beta": 108.88}, "sites": [["Sc", "4i", 0.0614, 0, 0.1608], ["Sc", "4i", 0.2457, 0, 0.7473], ["Sc", "4i", 0.3579, 0, 0.0678], ["Zr", "4i", 0.0478, 0, 0.6422], ["Zr", "4i", 0.35, 0, 0.5356]], "relaxed_in": "r²SCAN", "starting_structure": "a calculated one from the Alexandria database"}, "values": {"sites": {"Sc1": {"Vzz_1e21_V_per_m2": -0.89, "asymmetry": 0.73, "Vzz_axis": "towards a neighbouring Sc", "isotope": "45Sc", "quadrupole_coupling_size_MHz": 4.75, "highest_NQR_line_MHz": 0.961}, "Sc2": {"Vzz_1e21_V_per_m2": -1.63, "asymmetry": 0.38, "Vzz_axis": "towards a neighbouring Sc", "isotope": "45Sc", "quadrupole_coupling_size_MHz": 8.65, "highest_NQR_line_MHz": 1.83}, "Sc3": {"Vzz_1e21_V_per_m2": 1.11, "asymmetry": 0.66, "Vzz_axis": "at 87° to its shortest bond (to Sc)", "isotope": "45Sc", "quadrupole_coupling_size_MHz": 5.91, "highest_NQR_line_MHz": 1.21}, "Zr1": {"Vzz_1e21_V_per_m2": -5.66, "asymmetry": 0.59, "isotope": "91Zr", "quadrupole_coupling_size_MHz": 24.1, "highest_NQR_line_MHz": 6.83}, "Zr2": {"Vzz_1e21_V_per_m2": 6.06, "asymmetry": 0.87, "isotope": "91Zr", "quadrupole_coupling_size_MHz": 25.8, "highest_NQR_line_MHz": 6.96}}}, "ground_state": {"method": "r²SCAN", "program": "dft", "energy_above_hull_meV_per_atom": 36, "magnetic_order": "ferromagnetic", "kind_of_order_is_decided_in_this_method": false}, "notes_on_the_results": {"notes": ["At Zr1 and Zr2, a coarser mesh of k-points may change the gradient by up to a quarter, or by 0.04 × 10²¹ V/m² where it is small.", "Where the asymmetry is near 1, Vzz's sign and axis say little.", "The remaining notes are on the crystal's structure and ground state.", "Another structure of this formula, one built by analogy with a form of Sc₃Hf₂, in space group C2/c, lies 17 meV per atom below the crystal.", "The magnetic order is undecided, since the lowest states are too close to rank with confidence."]}, "run_times": {"this_property": ["r²SCAN single point with electric field gradients, 2 runs (10 atoms, spin-polarised): 87 s (900 k-points) and 3.0 min (1,944 k-points) on 16 vCPUs (AMD EPYC)."]}}